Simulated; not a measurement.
{"formula": "Rb2SnBrCl5", "space_group": "I4mm", "property": "Mössbauer parameters", "of": {"nucleus": "119Sn"}, "method": {"name": "r²SCAN+rVV10", "program": "dft", "known_error": "In our tests its isomer shifts missed 27 measured ones by 0.12 mm/s on average, and its splittings were typically a quarter off, and too large for tin(II)."}, "notes": ["The parameters are for atoms at rest. Velocities are for the γ ray of 23.87 keV. The splitting has the sign of eQVzz, for the excited level's tabulated quadrupole moment Q of −132 mb (Stone, IAEA, INDC(NDS)-0833, 2021).", "The isomer shift is against CaSnO₃ or SnO₂, from the density at the nucleus by a straight line that is fitted to the measured shifts of 27 sites. How well it ranks similar crystals hasn't been tested.", "Spin–orbit coupling is left out, which can move the gradients at and beside Sn. In our tests it moved some heavy elements' by next to nothing, and Bi's in Bi₂Se₃ by over half.", "The remaining notes are on the crystal's structure and ground state.", "The gap of a halide in r²SCAN+rVV10 is typically 25 to 35% too narrow, by our tests."], "values": {"sites": {"Sn": {"isomer_shift_mm_per_s": 0.72, "quadrupole_splitting_mm_per_s": 0.03, "Vzz_1e21_V_per_m2": -0.38, "asymmetry": 0, "Vzz_axis": "along c (along its bonds to Br and Cl)"}}}, "structure": {"cell": {"a": 7.16, "c": 10.134}, "sites": [["Rb", "4b", 0, 0.5, 0], ["Sn", "2a", 0, 0, 0.2499], ["Br", "2a", 0, 0, 0.5057], ["Cl", "2a", 0, 0, 0.0087], ["Cl", "8c", 0.2417, 0.2417, 0.2503]], "relaxed_in": "r²SCAN+rVV10", "starting_structure": "a calculated one from the Alexandria database"}, "ground_state": {"method": "r²SCAN+rVV10", "program": "dft", "energy_above_hull_meV_per_atom": 4, "magnetic_order": "none"}, "notes_on_the_results": {"notes": ["By Löwdin's projections, Sn's valence shell holds 1.06 s and 1.83 p electrons, of which the p orbital along the axis of Vzz holds 0.62 electrons, and the two across it 0.60 each on average. These counts move charge from anions to cations, so they compare only between sites with like neighbours, and to about 0.03 electron. In our tests an imbalance of under 0.2 electron followed the gradient poorly. In a few test crystals an s electron was worth about +3.6 mm/s of shift, and a p electron −0.4."]}, "run_times": {"this_property": ["r²SCAN+rVV10 single point with electric field gradients (9 atoms, 144 k-points): 23 s on 4 vCPUs (Intel Xeon).", "r²SCAN+rVV10 single point (9 atoms, 144 k-points): 18 s on 4 vCPUs (AMD EPYC).", "Together these used 2.7 vCPU-minutes."]}}